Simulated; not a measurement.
{"formula": "HfRh", "space_group": "Pm-3m", "property": "plasma frequency and Fermi velocity", "method": {"name": "r²SCAN", "program": "The DFT code and BoltzTraP2 26.3.1", "known_error": "In our tests on 28 metals, its plasma frequencies missed the measured ones by 13% in the median and were mostly too high, most of all in the magnets Fe and FeSn, at 1.7 and 2.6 times the measured."}, "notes": ["BoltzTraP2 interpolated the bands from 204 irreducible k-points. The sums over the Fermi surface are at 300 K, without spin–orbit coupling. The plasma frequency is Drude's, unscreened. All electrons are taken to have one mean free path λ, which isn't calculated. Correlations that make electrons heavier are left out.", "The remaining notes are on the crystal's structure and ground state.", "A real form can lie above another if it is made at high pressure or temperature. DFT can also misrank two forms, as r²SCAN puts rutile above anatase, and hcp Co above bcc."], "structure": {"cell": {"a": 3.254}, "sites": [["Hf", "1a", 0, 0, 0], ["Rh", "1b", 0.5, 0.5, 0.5]], "relaxed_in": "r²SCAN", "starting_structure": "a measured one from the Crystallography Open Database"}, "values": {"plasma_frequency_eV": 7.14, "rms_fermi_velocity_1e5_m_per_s": 6.22, "resistivity_times_mean_free_path_1e-16_ohm_m2": 6.24}, "ground_state": {"method": "r²SCAN", "program": "dft", "energy_above_hull_meV_per_atom": 71, "magnetic_order": "none"}, "notes_on_the_results": {"notes": ["The remaining notes are on the crystal's structure and ground state.", "The crystal lies 71 meV per atom above another structure of this formula, one built by analogy with a form of ZrRh, in space group Cmcm."]}, "run_times": {"this_property": ["r²SCAN single point with band energies, 3 runs (2 atoms, 1,372 k-points): from 3 s (bands at 85 k-points) to 5 s (bands at 320 k-points) on 4 vCPUs (AMD EPYC), summing to 12 s.", "BoltzTraP2, band interpolation and Boltzmann transport, 2 runs (2 atoms, 3 bands): 8 s (85 irreducible k-points) and 9 s (204 irreducible k-points) on 4 vCPUs (AMD EPYC).", "Together these used 1.9 vCPU-minutes."]}}